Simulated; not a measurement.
{"formula": "BaIrGe3", "space_group": "I4mm", "property": "surface energy and work function", "of": {"face": "(0 0 1)", "terminations": ["half a plane of Ba, with Ge at 0.90 Å beneath it as cut", "half a plane of Ba, with Ir at 1.55 Å beneath it as cut"]}, "method": {"name": "r²SCAN on a slab", "program": "dft", "known_error": "In our r²SCAN tests, work functions were 0.2 eV too low on average and up to 0.7 (37 faces of 16 crystals), and five elements' mean surface energies within 21% of measurement; compounds' are untested."}, "notes": ["The surface stress is rough: in our test on one face of a metal, it went from 0.8 to 1.9 N/m with the mesh and the thickness.", "The cut leaves half of one plane on each side, and a face that ends in a whole plane can have very different values.", "The cut breaks 28.8 Ba–Ge (3.35 to 3.45 Å), 12.0 Ba–Ir (3.56 to 3.58 Å) and 4.8 Ir–Ge (2.46 Å) bonds per nm², for the two new faces together.", "The slab's two sides differ, so its energy and stress are their means, and any pair of numbers is in the order of the terminations.", "The slab is bare and stoichiometric. A learned potential (PET-OMat) chose its cut and starting positions, from which r²SCAN relaxed it, with its middle held. A reconstruction may have been missed, and no other thickness was tried.", "The values leave out spin–orbit coupling."], "structure": {"cell": {"a": 4.565, "c": 10.23}, "sites": [["Ba", "2a", 0, 0, 0], ["Ir", "2a", 0, 0, 0.3482], ["Ge", "2a", 0, 0, 0.5883], ["Ge", "4b", 0, 0.5, 0.2473]], "relaxed_in": "r²SCAN", "starting_structure": "a calculated one from the Materials Project", "slab": {"atoms": 30, "thickness_A": 15.3, "surface_cell": {"a": 6.46, "b": 6.46, "gamma": 90.0}}}, "values": {"mean_surface_energy_J_per_m2": 1.1, "work_function_eV": [2.19, 1.89], "mean_tensile_surface_stress_averaged_over_directions_N_per_m": 0.9, "outer_atoms_move_out_from_slab_middle_A": [{"Ba": -0.07}, {"Ba": -0.19}]}, "ground_state": {"method": "r²SCAN", "program": "dft", "energy_above_hull_meV_per_atom": 0, "magnetic_order": "none"}, "notes_on_the_results": {"notes": ["Another cut of this face gives 1.19 J/m², as the mean of its two sides."]}, "run_times": {"this_property": ["The learned potential PET-OMat, first guess at the structure, which DFT may not use (5 atoms): 8 s on 4 vCPUs (Intel Xeon).", "The learned potential PET-OMat, screening and relaxations of candidate slabs, 3 runs (at most 112 atoms): from 27 s (1 face) to 2.2 min (12 faces) on 16 vCPUs, summing to 3.4 min.", "r²SCAN relaxation in a fixed cell, 5 runs (cell with vacuum): from 17 s (15 atoms, 64 k-points, 5 steps) to 3.5 min (40 atoms, 30 k-points, 9 steps) on 16 vCPUs, summing to 6.5 min.", "r²SCAN single point, 7 runs: from 40 s (10 atoms, 1,053 k-points) to 2.8 min (40 atoms, 63 k-points, cell with vacuum) on 16 vCPUs (AMD EPYC), summing to 8.4 min.", "r²SCAN single point, 3 runs: from 29 s (15 atoms, 144 k-points, cell with vacuum) to 52 s (5 atoms, 2,304 k-points) on 4 vCPUs (AMD EPYC), summing to 2.0 min.", "Together these used 5.0 vCPU-hours.", "These runs were for 5 cuts of its faces together."]}}